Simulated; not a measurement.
{"formula": "Y10RuAl3", "space_group": "P6_3/mmc", "property": "optical response and colour of a metal", "method": {"name": "r²SCAN", "program": "dft", "known_error": "In our tests on 21 metals, its reflectance near 633 nm missed the measured one by 4 percentage points in the median, but by 19 to 28 in copper, TiN and AuAl₂, and in an earlier test by 38 in VN."}, "notes": ["The spectrum is that of independent particles, without local fields or spin–orbit coupling. The free electrons' damping isn't calculated, but taken as 0.1 eV. The transitions between bands are smeared by 0.1 eV, and their lifetimes, which would smooth peaks and dips, are left out.", "A reflectance is a flat surface's at normal incidence, and the colour is that of its mirror reflection in daylight. They and ε are means over polarisations. The film is free-standing and has that mean ε, and the sunlight is AM1.5G. The sphere is far smaller than the wavelength, and a value for a range is a mean over photon energy. The dip is the lowest clear local minimum from 390 to 750 nm, and its place is only rough.", "The lowest plasmon is taken as the first energy at which ε₁ rises through zero with an ε₂ under 2, or under 5 if that zero is sharp. The strongest peak of energy loss can lie far higher. Over 8 eV ε₁ often grazes zero, so the plasmon can be many eV wide, and another zero could have counted. Its energy hasn't been tested against measurement."], "values": {"unscreened_plasma_energy_of_free_electrons_eV": 1.54, "least_unscreened_plasma_energy_over_polarisations_eV": 1.3, "polarisation_of_plasmon_and_onset": "across c", "lowest_plasmon_eV": 12.7, "interband_onset_eV": null, "reflectance_percent": {"450 nm": 56, "550 nm": 56, "633 nm": 52, "650 nm": 52}, "permittivity_at_633_nm": {"ε1": 2.0, "ε2": 20}, "dip_in_reflectance": {"wavelength_nm": 630, "reflectance_percent": 52}, "interband_ε2": {"0.5 eV": 63, "0.75 eV": 45, "1 eV": 37, "1.25 eV": 26, "1.5 eV": 24, "2 eV": 20, "3 eV": 11, "5 eV": 4.8}, "colour_CIELAB": {"L*": 79, "a*": -3, "b*": 0, "C*": 3}, "sunlight_absorbed_by_an_opaque_piece_percent": 43, "daylight_through_a_10_nm_film_percent": 22, "width_of_hyperbolic_range_eV": 0.0, "absorption_of_a_small_sphere_in_water_um2_per_um3": {"400 to 700 nm": 17, "700 to 1350 nm": 5.6}, "mean_interband_ε2_from_800_to_2500_nm": 36}, "structure": {"cell": {"a": 9.61, "c": 9.619}, "sites": [["Y", "2a", 0, 0, 0], ["Y", "6h", 0.5406, 0.0812, 0.25], ["Y", "12k", 0.2081, 0.4162, 0.0604], ["Ru", "2c", "1/3", "2/3", 0.25], ["Al", "6h", 0.8873, 0.7746, 0.25]], "relaxed_in": "r²SCAN", "starting_structure": "a measured one from the Crystallography Open Database"}, "ground_state": {"method": "r²SCAN", "program": "dft", "energy_above_hull_meV_per_atom": 0, "magnetic_order": "none"}, "notes_on_the_results": {"notes": ["The free electrons' plasma energy is 1.54 eV (1.6 across c and 1.3 along c). The plasmon is given for light polarised across c, where the crystal conducts best. That polarisation's ε₁ first rises through zero at 0.33 eV, but with an ε₂ of 93 that is too damped to count as a plasmon. The lowest zero that is sharp, or has little loss, is the plasmon at 12.70 eV.", "For light polarised across c, the ε₂ of the transitions between bands is already over 1 at 0.3 eV, the lowest energy that is looked at, so no onset is given. A clear window, in which it stays under 1 just above the plasmon, is looked for only where the plasmon lies under 5 eV.", "At 633 nm, depending on the polarisation, it reflects 51% across c and 54% along c, a contrast of 2 points by the unrounded values.", "The absorption of a small sphere of it in water has no strong, clear peak between 0.5 and 5 eV, but rises to 103 μm² per μm³ by 5 eV. The sphere's plasmon needs ε₁ near −3.5 and a small ε₂.", "From 0.99 eV to 1.34 eV, ε₁ is negative for one polarisation and positive for another, and that is the widest of several such stretches. But to count as hyperbolic it has to be larger in size than ε₂ in both, and no such range is 0.05 eV wide. Within that stretch it comes nearest at 1.29 eV, where ε is −1.5 + 25i across c and 1.3 + 24i along c."]}, "run_times": {"this_property": ["r²SCAN single point with independent-particle optics (28 atoms, 5×5×5 k-mesh, 319 empty bands): 96 min on 16 vCPUs (AMD EPYC)."]}}